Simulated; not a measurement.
{"material": "Pnma GeSe(100) on Fdd2 Sr₃P₄(010)", "family": "junctions of semiconductors and insulators", "design": {"substrate": "Sr3P4", "film": "GeSe", "fit": 1}, "method": "One abrupt interface between two stoichiometric slabs in vacuum, at 0 K, with the film strained to the substrate. Indices are on the axes of each space group's standard setting. Each crystal was relaxed beforehand in r²SCAN+rVV10 in VASP. The learned potential PET-MAD ranked its faces and endings, and with D3 chose the arrangement, and but for magnetic metals and some other magnets set the film's thinning and inner displacements and each slab's far face, which DFT holds as they are. r²SCAN+rVV10 in our DFT code (PAW, 480 eV, dipole correction) relaxed up to 6 Å on each side of the interface, and the same atoms of each slab alone, for up to three pairs of endings. The values are those of the pair with the highest work of separation less the cost of its two cuts, which is the potential's less what the bare slabs gain in DFT. Band edges are those of the unstrained bulk crystals in HSE06, plus any spin–orbit shift from r²SCAN in VASP, lined up by the atoms' potentials in each slab's middle, and followed to the interface along any field there.", "check_against_measurements": {"summary": "The valence offsets were compared with published measurements on 103 pairs, whatever face was measured, and the conduction offsets on 40, many of them derived from measured gaps. They were 0.91 and 0.93 eV off (root mean square). Half of the valence offsets were within 0.38 eV, but 19 missed by over 1 eV, and the worst by 3.9 eV. Sorted afterwards, those with a face that is said to be made neutral by a partly filled plane, or with a warning of a field, did no better than predicting no change, and those with a gap of over 6 eV were about 1.2 eV off. The work and the dipole are unchecked. About a fifth of the library was added after this comparison: most of its magnets, ordered alloys and semimetals, every crystal of over 24 atoms, and those with Pr, Nd or a noble gas.", "properties": {"valence offset": {"bar": "missed, with a mean error in a change of 0.92 eV, against a bar of 0.35 and 1.76 for predicting no change", "least_change_taken_as_resolved": "0.95 eV"}, "conduction offset": {"bar": "missed, with a mean error in a change of 0.70 eV, against a bar of 0.35 and 1.42 for predicting no change", "least_change_taken_as_resolved": "0.95 eV"}}}, "known_limit": "Our DFT code often warns that a k-mesh, which is shifted off Γ, lacks the crystal's symmetry. For 107 bulk crystals with that warning, the HSE06 gaps were within 0.1 eV of VASP's. Its effect on the slabs is untested.", "warnings": ["Nothing tests how far the two crystals would react in time, or whether this interface could be grown. Other faces, endings or oxygen contents can give very different values."], "caution": "Some of these results are doubtful; see the notes after them.", "substrate": {"formula": "Sr3P4", "space_group": "Fdd2", "lattice_lengths_A": [14.271, 17.356, 5.837], "face": "(010)", "cells_in_the_ending": 1, "outer_planes_before_relaxing": "SrP, SrP₂ at 1.4 Å, SrP at 2.8 Å", "on_the_relaxed_bare_face": "each element's outermost atom lies at a depth of 0.0 Å for Sr and 0.0 Å for P", "hse06_gap_eV": 1.5, "r2scan_rvv10_gap_without_spin_orbit_coupling_eV": 1.08, "spin_orbit_coupling_included": true, "bare_ionisation_energy_eV": 3.78, "bare_electron_affinity_eV": 2.28}, "film": {"formula": "GeSe", "space_group": "Pnma", "lattice_lengths_A": [10.904, 3.785, 4.571], "face": "(100)", "cells_in_the_ending": 1, "outer_planes_before_relaxing": "GeSe, GeSe at 2.6 Å", "on_the_relaxed_bare_face": "each element's outermost atom lies at a depth of 0.0 Å for Ge and 0.2 Å for Se", "note": "The lattice lengths are the unstrained crystal's, and the bare levels the strained film's.", "hse06_gap_eV": 1.33, "r2scan_rvv10_gap_without_spin_orbit_coupling_eV": 1.04, "spin_orbit_coupling_included": true, "bare_ionisation_energy_eV": 4.92, "bare_electron_affinity_eV": 3.58}, "fit": "5 cells of GeSe(100) on 2 of Sr₃P₄(010), with [011] along [001], in 83.3 Å² and 184 atoms; the film is strained by −1.2% and −2.6% in the plane and +0.9% along its normal", "values": {"valence_offset_eV": 0.26, "conduction_offset_eV": 0.09, "work_of_separation_J_per_m2": 0.7, "shortest_distance_across_A": 2.49, "interface_dipole_eV": 1.39, "alignment": "between types I and II, as the two conduction edges are nearly level"}, "standard_errors": {}, "definitions": {"valence_offset_eV": "The film's valence edge less the substrate's.", "conduction_offset_eV": "The film's conduction edge less the substrate's.", "work_of_separation_J_per_m2": "The energy to part the interface into two relaxed slabs, with the film still strained.", "shortest_distance_across_A": "The shortest distance between an atom of the substrate and one of the film.", "interface_dipole_eV": "How far joining raises the film's levels against the substrate's, from where a common vacuum level puts them."}, "search": ["the learned potential PET-MAD, with D3's dispersion, relaxed 32 placings, and has a work of separation of 0.69 J/m² for this one", "Sr₃P₄ ends, before relaxing and in one cell of its face, in SrP, SrP₂ at 1.4 Å, SrP at 2.8 Å", "GeSe ends, before relaxing and in one cell of its face, in GeSe, GeSe at 2.6 Å"], "other_endings": [], "bonding": "shortest distance across 2.49 Å (Ge–P, the film's atom first); contacts within 1.17 times their covalent radii and 0.7 Å of both atoms' shortest: Ge–P 2.4 per nm² at 2.49–2.51 Å, Ge–Sr 2.4 per nm² at 3.09–3.13 Å, Se–Sr 4.8 per nm² at 3.16–3.47 Å", "structure": {"cell_A": [[5.837, 0.0, 0.0], [0.0, 14.271, 0.0], [0.0, 0.0, 67.2]], "symbols": "Sr P P Sr P P Sr Sr P P Sr P P Sr Sr P P Sr P P Sr Sr P P Sr P P Sr Sr P P Sr P P Sr Sr P P Sr P P Sr Sr P P Sr P P Sr Sr P P Sr P P Sr Sr P P Sr P P Sr Sr P P Sr P P Sr Sr P P Sr P P Sr Sr P P Sr P P Sr Ge Se Se Ge Ge Se Se Ge Ge Se Se Ge Ge Se Se Ge Ge Se Se Ge Ge Se Se Ge Ge Se Se Ge Ge Se Se Ge Ge Se Se Ge Ge Se Se Ge Ge Se Se Ge Ge Se Se Ge Ge Se Se Ge Ge Se Se Ge Ge Se Se Ge Ge Se Se Ge Ge Se Se Ge Ge Se Se Ge Ge Se Se Ge Ge Se Se Ge Ge Se Se Ge Ge Se Se Ge Ge Se Se Ge Ge Se Se Ge Ge Se Se Ge", "substrate_atoms": 84, "positions_from_the_learned_potential_A": [[5.72, 0.2, 7.67], [2.81, 1.28, 7.65], [1.48, 2.48, 8.96], [4.35, 3.48, 9.15], [1.49, 4.75, 8.86], [2.85, 5.84, 10.3], [5.8, 7.07, 10.41], [1.48, 3.55, 11.89], [4.33, 2.25, 12.0], [2.91, 1.15, 13.31], [5.82, 0.0, 13.33], [5.83, 5.98, 13.35], [1.4, 4.88, 14.67], [4.39, 3.6, 14.75], [2.93, 0.03, 16.25], [5.78, 1.31, 16.33], [4.37, 2.42, 17.65], [1.44, 3.57, 17.67], [4.37, 4.72, 17.69], [5.78, 5.83, 19.01], [2.93, 7.1, 19.09], [4.39, 3.54, 20.59], [1.4, 2.26, 20.67], [5.83, 1.15, 21.99], [2.9, 0.0, 22.01], [2.91, 5.98, 22.03], [4.32, 4.88, 23.34], [1.47, 3.6, 23.43], [0.01, 0.03, 24.93], [2.86, 1.31, 25.01], [1.45, 2.42, 26.33], [4.36, 3.57, 26.35], [1.45, 4.72, 26.37], [2.87, 5.81, 27.69], [0.01, 7.11, 27.78], [1.45, 3.47, 29.25], [4.32, 2.24, 29.38], [2.91, 1.14, 30.77], [5.8, 14.2, 30.63], [5.79, 6.03, 30.66], [1.34, 4.86, 31.91], [4.36, 3.66, 32.17], [2.8, 7.34, 7.67], [5.73, 8.42, 7.65], [4.39, 9.61, 8.96], [1.43, 10.61, 9.15], [4.41, 11.88, 8.86], [5.77, 12.97, 10.3], [2.89, 14.2, 10.41], [4.39, 10.68, 11.89], [1.41, 9.38, 12.0], [5.83, 8.29, 13.31], [2.9, 7.14, 13.33], [2.91, 13.12, 13.35], [4.32, 12.01, 14.67], [1.47, 10.74, 14.75], [0.01, 7.17, 16.25], [2.86, 8.44, 16.33], [1.45, 9.55, 17.65], [4.36, 10.7, 17.67], [1.45, 11.85, 17.69], [2.86, 12.96, 19.01], [0.01, 14.24, 19.09], [1.47, 10.67, 20.59], [4.32, 9.39, 20.67], [2.91, 8.29, 21.99], [5.82, 7.14, 22.01], [5.83, 13.12, 22.03], [1.4, 12.01, 23.34], [4.39, 10.74, 23.43], [2.93, 7.17, 24.93], [5.78, 8.44, 25.01], [4.37, 9.55, 26.33], [1.44, 10.7, 26.35], [4.37, 11.85, 26.37], [5.78, 12.95, 27.69], [2.93, 14.25, 27.77], [4.34, 10.64, 29.26], [1.39, 9.42, 29.4], [5.81, 8.29, 30.72], [2.89, 7.09, 30.65], [2.82, 13.16, 30.65], [4.15, 12.0, 31.98], [1.2, 10.7, 32.22], [4.03, 5.39, 59.55], [3.86, 2.87, 59.34], [4.44, 5.72, 57.06], [1.11, 5.39, 56.85], [3.06, 4.63, 54.0], [5.55, 4.28, 53.73], [0.3, 7.14, 51.48], [0.14, 4.63, 51.21], [4.01, 5.39, 48.5], [3.85, 2.89, 48.23], [4.44, 5.74, 45.99], [1.1, 5.39, 45.71], [3.06, 4.63, 43.0], [5.55, 4.28, 42.74], [0.3, 7.14, 40.48], [0.14, 4.63, 40.22], [3.96, 5.23, 37.24], [3.56, 2.7, 37.05], [4.37, 5.62, 34.63], [1.09, 5.28, 34.39], [1.7, 8.25, 59.55], [1.53, 5.73, 59.34], [2.1, 8.57, 57.06], [4.61, 8.24, 56.85], [0.73, 7.48, 54.0], [3.22, 7.14, 53.73], [3.8, 9.99, 51.48], [3.64, 7.49, 51.21], [1.68, 8.25, 48.5], [1.52, 5.74, 48.23], [2.11, 8.6, 45.99], [4.6, 8.25, 45.71], [0.73, 7.48, 43.0], [3.22, 7.14, 42.74], [3.8, 9.99, 40.48], [3.64, 7.49, 40.22], [1.75, 8.12, 37.32], [1.56, 5.7, 37.27], [2.29, 8.58, 34.59], [4.76, 8.14, 34.53], [2.87, 13.95, 59.55], [2.69, 11.43, 59.34], [3.27, 0.01, 57.06], [5.78, 13.95, 56.85], [1.89, 13.19, 54.0], [4.39, 12.84, 53.73], [4.97, 1.43, 51.48], [4.81, 13.19, 51.21], [2.85, 13.96, 48.5], [2.69, 11.45, 48.23], [3.27, 0.04, 45.99], [5.77, 13.95, 45.71], [1.89, 13.19, 43.0], [4.39, 12.84, 42.74], [4.97, 1.43, 40.48], [4.81, 13.19, 40.22], [2.56, 13.9, 37.38], [2.54, 11.32, 37.31], [2.72, 14.08, 34.72], [4.95, 13.52, 33.77], [5.2, 11.1, 59.55], [5.03, 8.58, 59.34], [5.6, 11.43, 57.06], [2.28, 11.09, 56.85], [4.23, 10.34, 54.0], [0.88, 9.99, 53.73], [1.47, 12.85, 51.48], [1.31, 10.34, 51.21], [5.18, 11.1, 48.5], [5.02, 8.6, 48.23], [5.61, 11.45, 45.99], [2.27, 11.1, 45.71], [4.23, 10.34, 43.0], [0.88, 9.99, 42.74], [1.47, 12.85, 40.48], [1.31, 10.34, 40.22], [5.07, 10.97, 37.58], [5.06, 8.44, 37.08], [5.28, 11.3, 34.92], [2.73, 11.12, 34.87], [0.53, 2.54, 59.55], [0.36, 0.02, 59.34], [0.93, 2.86, 57.06], [3.44, 2.53, 56.85], [5.4, 1.77, 54.0], [2.05, 1.43, 53.73], [2.64, 4.28, 51.48], [2.48, 1.78, 51.21], [0.51, 2.54, 48.5], [0.35, 0.03, 48.23], [0.94, 2.89, 45.99], [3.43, 2.54, 45.71], [5.4, 1.77, 43.0], [2.05, 1.43, 42.74], [2.64, 4.28, 40.48], [2.48, 1.78, 40.22], [0.24, 2.36, 37.33], [0.13, 14.19, 37.08], [0.67, 2.78, 34.73], [3.09, 2.25, 34.65]], "relaxed_positions_A": [[5.72, 0.2, 7.67], [2.81, 1.28, 7.65], [1.48, 2.48, 8.96], [4.35, 3.48, 9.15], [1.49, 4.75, 8.86], [2.85, 5.84, 10.3], [5.8, 7.07, 10.41], [1.48, 3.55, 11.89], [4.33, 2.25, 12.0], [2.91, 1.15, 13.31], [5.82, 0.0, 13.33], [5.83, 5.98, 13.35], [1.4, 4.88, 14.67], [4.39, 3.6, 14.75], [2.93, 0.03, 16.25], [5.78, 1.31, 16.33], [4.37, 2.42, 17.65], [1.44, 3.57, 17.67], [4.37, 4.72, 17.69], [5.78, 5.83, 19.01], [2.93, 7.1, 19.09], [4.39, 3.54, 20.59], [1.4, 2.26, 20.67], [5.83, 1.15, 21.99], [2.9, 0.0, 22.01], [2.91, 5.98, 22.03], [4.32, 4.88, 23.34], [1.47, 3.6, 23.43], [0.01, 0.03, 24.93], [2.86, 1.31, 25.01], [1.45, 2.42, 26.33], [4.36, 3.57, 26.35], [1.45, 4.72, 26.37], [2.87, 5.83, 27.69], [0.02, 7.11, 27.77], [1.46, 3.48, 29.24], [4.3, 2.25, 29.4], [2.89, 1.13, 30.77], [5.77, 14.18, 30.59], [5.79, 5.99, 30.64], [1.33, 4.83, 31.91], [4.37, 3.62, 32.16], [2.8, 7.34, 7.67], [5.73, 8.42, 7.65], [4.39, 9.61, 8.96], [1.43, 10.61, 9.15], [4.41, 11.88, 8.86], [5.77, 12.97, 10.3], [2.89, 14.2, 10.41], [4.39, 10.68, 11.89], [1.41, 9.38, 12.0], [5.83, 8.29, 13.31], [2.9, 7.14, 13.33], [2.91, 13.12, 13.35], [4.32, 12.01, 14.67], [1.47, 10.74, 14.75], [0.01, 7.17, 16.25], [2.86, 8.44, 16.33], [1.45, 9.55, 17.65], [4.36, 10.7, 17.67], [1.45, 11.85, 17.69], [2.86, 12.96, 19.01], [0.01, 14.24, 19.09], [1.47, 10.67, 20.59], [4.32, 9.39, 20.67], [2.91, 8.29, 21.99], [5.82, 7.14, 22.01], [5.83, 13.12, 22.03], [1.4, 12.01, 23.34], [4.39, 10.74, 23.43], [2.93, 7.17, 24.93], [5.78, 8.44, 25.01], [4.37, 9.55, 26.33], [1.44, 10.7, 26.35], [4.37, 11.85, 26.37], [5.79, 12.95, 27.69], [2.93, 14.25, 27.77], [4.33, 10.64, 29.26], [1.37, 9.42, 29.43], [5.78, 8.24, 30.71], [2.86, 7.11, 30.71], [2.8, 13.13, 30.64], [4.12, 11.99, 32.0], [1.15, 10.66, 32.24], [4.05, 5.36, 59.48], [3.88, 2.84, 59.28], [4.45, 5.69, 56.99], [1.12, 5.36, 56.78], [3.08, 4.6, 53.93], [5.57, 4.25, 53.66], [0.31, 7.11, 51.41], [0.15, 4.6, 51.14], [4.03, 5.36, 48.43], [3.87, 2.86, 48.16], [4.46, 5.71, 45.92], [1.11, 5.36, 45.64], [3.08, 4.6, 42.93], [5.57, 4.25, 42.67], [0.31, 7.11, 40.41], [0.15, 4.6, 40.15], [3.98, 5.26, 37.22], [3.58, 2.73, 37.07], [4.34, 5.64, 34.6], [1.07, 5.31, 34.37], [1.71, 8.22, 59.48], [1.54, 5.7, 59.28], [2.12, 8.54, 56.99], [4.63, 8.21, 56.78], [0.74, 7.45, 53.93], [3.23, 7.11, 53.66], [3.82, 9.96, 51.41], [3.66, 7.46, 51.14], [1.69, 8.22, 48.43], [1.53, 5.71, 48.16], [2.12, 8.57, 45.92], [4.62, 8.22, 45.64], [0.74, 7.45, 42.93], [3.23, 7.11, 42.67], [3.82, 9.96, 40.41], [3.66, 7.46, 40.15], [1.76, 8.14, 37.29], [1.57, 5.73, 37.25], [2.32, 8.6, 34.53], [4.79, 8.13, 34.51], [2.88, 13.92, 59.48], [2.71, 11.4, 59.28], [3.28, -0.02, 56.99], [5.79, 13.92, 56.78], [1.91, 13.16, 53.93], [4.4, 12.81, 53.66], [4.98, 1.4, 51.41], [4.82, 13.16, 51.14], [2.86, 13.93, 48.43], [2.7, 11.42, 48.16], [3.29, 0.0, 45.92], [5.78, 13.92, 45.64], [1.91, 13.16, 42.93], [4.4, 12.81, 42.67], [4.98, 1.4, 40.41], [4.82, 13.16, 40.15], [2.58, 13.91, 37.36], [2.55, 11.32, 37.27], [2.68, 14.1, 34.73], [4.92, 13.55, 33.77], [5.22, 11.07, 59.48], [5.04, 8.55, 59.28], [5.62, 11.4, 56.99], [2.29, 11.06, 56.78], [4.24, 10.31, 53.93], [0.9, 9.96, 53.66], [1.48, 12.82, 51.41], [1.32, 10.31, 51.14], [5.19, 11.07, 48.43], [5.04, 8.57, 48.16], [5.62, 11.42, 45.92], [2.28, 11.07, 45.64], [4.24, 10.31, 42.93], [0.9, 9.96, 42.67], [1.48, 12.82, 40.41], [1.32, 10.31, 40.15], [5.06, 10.99, 37.6], [5.07, 8.46, 37.05], [5.33, 11.34, 34.93], [2.82, 11.14, 34.8], [0.55, 2.51, 59.48], [0.37, -0.01, 59.28], [0.95, 2.83, 56.99], [3.46, 2.5, 56.78], [5.41, 1.74, 53.93], [2.07, 1.4, 53.66], [2.65, 4.25, 51.41], [2.49, 1.75, 51.14], [0.53, 2.51, 48.43], [0.37, 0.0, 48.16], [0.95, 2.86, 45.92], [3.45, 2.51, 45.64], [5.41, 1.74, 42.93], [2.07, 1.4, 42.67], [2.65, 4.25, 40.41], [2.49, 1.75, 40.15], [0.26, 2.38, 37.35], [0.14, 14.2, 37.11], [0.67, 2.8, 34.77], [3.07, 2.27, 34.67]], "largest_force_eV_per_A": 0.016}, "notes_on_the_results": {"warnings": ["The joined cell has rearranged, moving an atom of Ge in GeSe by 1.3 Å, and another search could end elsewhere.", "The calculated cell of GeSe differs in shape from its measured one by over 5%, so the fit and the strains may not be the real crystal's."]}, "run_times": ["structure search with the learned potential PET-MAD and D3 (184 atoms): 237 s on 16 vCPUs (Intel Xeon).", "r²SCAN+rVV10 potentials and edges of a bulk crystal in our DFT code, 2 runs (8 to 14 atoms): 7 to 8 s each on 16 vCPUs (AMD EPYC).", "HSE06 band edges of a bulk crystal in our DFT code, 2 runs (8 to 14 atoms): 10 to 17 s each on 16 vCPUs (AMD EPYC).", "r²SCAN+rVV10 relaxation of a slab in our DFT code, 3 runs (84 to 184 atoms): 240 to 2,255 s each on 16 vCPUs (Intel Xeon).", "r²SCAN+rVV10 single point of a slab in our DFT code, 3 runs (84 to 184 atoms): 50 to 732 s each on 16 vCPUs (Intel Xeon)."]}